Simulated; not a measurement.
{"property": "XPS core-level shifts at a defect", "host": "rhombohedral LaAlO₃", "formula": "LaAlO3", "space_group": "R-3c", "defect": "a vacancy of Al", "symbol": "v_Al(-3)", "charge": -3, "series": ["Core-level shifts of the host's atoms around native defects in rhombohedral LaAlO₃"], "method": "Every value is calculated by DFT, and not measured, in the plane-wave PAW program VASP 6.6.1. The cell has 160 sites, on a lattice from r²SCAN in our DFT code, with one mean-value k-point, a cutoff of 410 eV and the PAW files Al_GW, La and O. The start is the lowest state of this charge in an earlier search of many sites, shapes and spins, in r²SCAN and HSE06. Its relaxation is in the meta-GGA r²SCAN, as a closed shell. That state's bonds, charges and core levels are used to choose at most three atoms, within 5.5 Å of the defect. On that structure, r²SCAN, the screened hybrid HSE06 and the GGA PBEsol give each one's binding energy as the difference of two total energies (ΔSCF), without and with a whole core hole. Its electron leaves the cell, the valence electrons relax, and the atoms and the other core electrons are held. The hole has no spin, and there is no spin–orbit coupling. Such an energy holds a constant of the PAW file, so only its shift is given, from a reference in the same supercell. Our own code aligns each cell with the perfect one by its far atoms' core levels, and takes out the potential of a charged defect's images, as Kumagai and Oba's point charges (Phys. Rev. B 89, 195205) in the crystal's calculated static permittivity. Bader charges are from critic2, with the smooth valence density summed in the whole density's basins, so they can differ from all-electron ones. The warm-ups start from neutral atoms' density, which in a charged cell draws a harmless warning from VASP's mixer (BRMIX).", "definitions": "A positive shift is to a higher binding energy. It's that between two peaks of one sample, with one Fermi level, in the limit of few defects. A defect that moves the Fermi level also moves all the peaks together, which isn't counted. A charged defect's own potential is counted, with no screening by free carriers or by a nearby defect of the other sign. The initial-state part is from the Kohn–Sham core level in the ground state, and the screening part is the rest, which is negative where the electrons screen the hole better than at the reference. The final state is the one that an SCF with a closed shell reached, and there are no satellites, widths or intensities. Few atoms lie beside a dilute defect, so a shift doesn't show that its peak could be seen. A small v is a vacancy.", "lab_check": "This method missed its lab check, whose mark was a mean miss of 25%. On 36 shifts of a host's atom with one or two known bonds changed, r²SCAN's mean miss was 0.63 eV, or 56% of the measured shifts' mean size (59% in HSE06 and 52% in PBEsol). Of the 34 that were measured at 0.3 eV or more, it gave 33 the right sign and 1 almost no shift, but it gave the smaller shift of Si–H in silicon the wrong sign. All are lines of O, C, Si, Ge or As, so no metal's line was checked, and none was measured at a lone defect in a bulk crystal. They are of the same bond at a surface, at an interface or in a film, where its strain, screening and charge differ. Our shift was too large in 13 of the 14 where our defect was charged (mostly O–H), and too small in 15 of the 22 where it was neutral. On 6 shifts between two forms of a guest, mostly in heavily doped or implanted samples, r²SCAN's mean miss was 2.55 eV (89%), with every sign right. Most of that miss is from two shifts in SiO₂ between forms of opposite charge, which it made about 2.5 times too large.", "known_error": "In our tests in r²SCAN, a cell about twice as large moved 35 shifts at 16 charged defects by a mean 0.02 eV (1.5% of their mean size) and at most 0.08, and 12 shifts at 6 neutral ones by a mean 0.04 eV (6%) and at most 0.15, at a deep defect in silicon. A cutoff of 600 eV with harder PAW files for the light elements moved 20 shifts by a mean 0.01 eV (0.7%). Like atoms' core levels in the perfect cells differ by up to 0.04 eV, and mostly by under 0.01, so a shift of under 0.1 eV means little. Searching 61 defects again, with three times the random moves, found a lower state at 7 of their 183 stable charges (4%).", "notes": ["In our tests on a few gas molecules, the frozen core of this PAW file for Al put two Al 2p shifts a mean 0.15 eV (12%) off all-electron ΔSCF's in PySCF."], "lines": [{"line": "O 1s", "atom": "O4", "which": "the O whose bonds the defect changes most, or one of several such, which is on or near a site of its own, 2.1 Å from the nearest part of the defect", "neighbours_in_r²SCAN": "1 Al at 1.81 Å and 4 La at 2.39 to 2.73 Å", "Bader_charge_in_r²SCAN_e": -1.45, "against": "the line of O in the perfect crystal", "shift_eV": {"r²SCAN": -1.2, "HSE06": -1.21, "PBEsol": -1.13}, "agreement_between_methods": "The three methods agree on the sign. They span 0.08 eV, or 7% of their mean size.", "parts_in_r²SCAN_eV": {"initial_state": -1.03, "screening": -0.17}, "alignment_and_images_included_in_r²SCAN_eV": -0.44, "reference_sites_in_r²SCAN": [{"neighbours": "2 Al at 1.90 Å and 4 La at 2.52 to 2.85 Å", "Bader_charge_e": -1.55}]}, {"line": "Al 2p", "atom": "Al16", "which": "of the Al at and around the defect, the one with the largest initial-state shift, which is on or near a site of its own, 3.8 Å from the nearest part of the defect", "neighbours_in_r²SCAN": "6 O at 1.81 to 1.92 Å", "Bader_charge_in_r²SCAN_e": 2.51, "against": "the line of Al in the perfect crystal", "shift_eV": {"r²SCAN": -0.6, "HSE06": -0.61, "PBEsol": -0.58}, "agreement_between_methods": "The three methods agree on the sign. They span 0.03 eV, or 5% of their mean size.", "parts_in_r²SCAN_eV": {"initial_state": -0.56, "screening": -0.04}, "alignment_and_images_included_in_r²SCAN_eV": -0.42, "reference_sites_in_r²SCAN": [{"neighbours": "6 O at 1.90 Å", "Bader_charge_e": 2.52}]}], "structure_in_r²SCAN": {"shape": "A 6-fold site of Al is empty.", "largest_force_eV_per_Å": 0.03, "triplet_above_the_closed_shell_at_this_structure_and_k_point_eV": 4.59, "nearest_and_most_shifted_atoms": {"columns": "atom, x, y and z (Å from the defect's middle), Bader charge (e), and initial-state shift (eV; Al 2p, La 3d and O 1s) from its own site in the perfect crystal, or for one of the defect's own atoms from its reference", "rows": ["O1 -0.166 1.677 1.171 -1.45 -1.03", "O2 0.167 -1.677 -1.171 -1.45 -1.03", "O3 -1.369 -0.984 1.170 -1.45 -1.03", "O4 1.369 0.984 -1.170 -1.45 -1.03", "O5 -1.536 0.695 -1.170 -1.45 -1.03", "O6 1.537 -0.695 1.170 -1.45 -1.03", "La7 0.000 0.000 3.069 +2.13 -0.39", "La8 0.000 0.000 -3.069 +2.13 -0.39", "La9 -2.543 1.474 1.028 +2.13 -0.43", "La10 2.544 -1.474 -1.027 +2.13 -0.43", "La11 0.005 2.940 -1.028 +2.13 -0.43", "La12 2.549 1.466 1.028 +2.13 -0.43", "La13 -2.549 -1.466 -1.028 +2.13 -0.42", "La14 -0.004 -2.940 1.028 +2.13 -0.43", "Al15 -2.724 -1.570 2.215 +2.51 -0.56", "Al16 2.725 1.570 -2.215 +2.51 -0.56", "Al17 -0.003 -3.144 -2.216 +2.51 -0.56"]}, "primitive_cell_Å": ["-2.6844 1.5498 4.3704", "-2.6844 -1.5498 -4.3704", "0.0000 -3.0997 4.3704"], "supercell_matrix": [[-1, 1, -1], [-1, 1, 3], [3, 1, -1]], "nearest_image_Å": 13.1}, "run_times": ["r²SCAN relaxation in VASP, with core levels and a triplet's single point (159 atoms): 1,224 s on 16 vCPUs (AMD EPYC).", "r²SCAN relaxation of the perfect cell in VASP, with core levels (160 atoms): 335 s on 16 vCPUs (Intel Xeon).", "r²SCAN single point in VASP, and its Bader charges in critic2, 2 runs (159 to 160 atoms): 338 to 468 s each on 16 vCPUs (Intel Xeon).", "r²SCAN single points without a core hole and with each, in VASP, from a semilocal warm-up (159 atoms): 1,024 s on 32 vCPUs (AMD EPYC).", "r²SCAN single points without a core hole and with each, in VASP, from a semilocal warm-up, 2 runs (160 atoms): 584 to 681 s each on 16 vCPUs (AMD EPYC, Intel Xeon).", "HSE06 single point without a core hole, in VASP, from a semilocal warm-up, 2 runs (159 to 160 atoms): 1,939 to 2,333 s each on 16 vCPUs (AMD EPYC).", "HSE06 single point with a core hole, in VASP, from a semilocal warm-up, 4 runs (159 to 160 atoms): 1,308 to 2,424 s each on 16 vCPUs (AMD EPYC, Intel Xeon).", "PBEsol single points without a core hole and with each, in VASP, from a semilocal warm-up (159 atoms): 334 s on 32 vCPUs (Intel Xeon).", "PBEsol single point without a core hole, in VASP, from a semilocal warm-up (160 atoms): 353 s on 16 vCPUs (AMD EPYC).", "PBEsol single points without a core hole and with each, in VASP, from a semilocal warm-up, 2 runs (160 atoms): 439 to 476 s each on 16 vCPUs (AMD EPYC)."]}